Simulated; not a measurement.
{"step": "CH3OH* → CH3* + OH*", "covered_by": "C6H6*, 3 in the cell, or 1.7 a nm²", "abbreviations": {"C6H6": "benzene, C6H6"}, "face": "Mo(110)", "about": "Part of a network of reactions for the thermal atomic layer deposition of Mo on itself. The slab was cut from the crystal at rev-vdW-DF2's lattice (a = 3.149 Å), and is 6.7 Å thick, with its lowest 50% of atoms held. In rev-vdW-DF2's tests of this slab with Cl, CO and an adatom, a finer k-mesh than the energies' moved an energy of adsorption by up to 0.03 eV (1.5%), a wider cell (where the site was the same) by 0.02 eV (0.8%), and more held layers by 0.02 eV (0.9%), where the percentages are of those energies' mean size. ", "method": "Plane-wave PAW DFT in our DFT code. rev-vdW-DF2 made the structures and vibrations, from starts that learned potentials proposed, and r²SCAN+rVV10, optB88-vdW and RPBE are single points on those structures. optB88-vdW is close kin to rev-vdW-DF2, so their agreement shows little. RPBE has no dispersion, so it binds large fragments too weakly, to the slab and to each other. A star marks what is adsorbed. Energies are electronic, with no zero-point energy unless they say so. PET-MAD ran with D3 dispersion. The slab is Mo100, with its lowest 50 atoms held, in a cell of 1.75 nm² by 22.5 Å, with a dipole correction. Its k-mesh is 2×2 shifted for structures and 3×3 for energies, which are extrapolated from a Gaussian smearing of 0.2 eV. Each energy had a search for lower electronic states. rev-vdW-DF2's also tested for a magnet, and the other methods have spin only where it found one. In a bond or a structure the slab's atoms are marked (s) and the layer's (l), and z is from the slab's highest atom under the layer alone. Atoms count as bonded within 1.22 times the sum of their covalent radii plus 0.1 Å, and hollows of different stacking aren't told apart. Wavenumbers are with the slab held still, so by the reduced mass the stretch of a bond to one of its atoms is too low, by up to about half where that atom is much the lighter. The layer is held still too, so the stretch of a heavy atom's bond to one of its light atoms can be several times too low. The layer's copies are spectators, and whatever the equation names is added to them. Every structure has that same count, which stay whole on the slab but are arranged anew, and its energy is taken against the layer alone, as its own search arranged it, which needn't be the lowest way. What is added can squeeze the spectators into the rest of a small cell, which can cost more than on a wide face at this coverage. Only a metal atom that is added, bare or in a complex, may bond to spectators, and not if one of its ligands is their like. Any other bond to one counts as another species, and so as another step. Whether such a layer would form, or last at a process's temperature, isn't tested here. Each reactant and product is at its lowest found, in a cell of its own with the whole layer.", "the_layer_alone_in_rev-vdW-DF2": {"copies_by_their_bonds": {"C to 1 Mo (×3); C to 2 Mo (×2); C to 3 Mo": 3}}, "search": "The learned potential PET-MAD began 18 scans and 40 guesses with the bonds half made, tried tops in 112 further arrangements of the spectators, and refined the lowest. DFT tried 3 of its lowest paths, and a lower one may exist. Moves between sites, of the spectators too, are taken to be faster than the step.", "known_errors": ["Against 15 barriers of small molecules on Ru, Rh, Ir and NiAl, derived from measurements (three are those of functionals that match molecular beams, one of them RPBE), the mean absolute error was 0.41 eV (46% of the mean size) in rev-vdW-DF2, 0.50 (55%) in r²SCAN+rVV10, 0.35 (39%) in optB88-vdW and 0.16 (18%) in RPBE. On average rev-vdW-DF2 put the 7 from the gas 0.56 eV (77%) too low, the 5 splittings on the surface 0.29 eV (31%) too low and the 3 recombinations 0.28 eV (22%) too high. In rev-vdW-DF2, 29 differences between them of over 0.2 eV (0.87 on average) were 58% off, and 86% had the right sign. So rev-vdW-DF2 missed our pass mark (0.2 eV and 25%, with differences under 50% off and 85% right in sign). RPBE met it. Trends between faces are barely tested. No measured case had a halogen, a precursor or a large ligand, or was on Mo or a silicide.", "That check is of clean faces. Among spectators only two values were checked, water's binding among O on Ru and CO's barrier to burning among O on Rh (with 0.44 of a layer, against the measured 0.5), and the mean absolute error was 0.18 eV (20% of the mean size) in rev-vdW-DF2, 0.33 (37%) in r²SCAN+rVV10, 0.18 (21%) in optB88-vdW and 0.27 (30%) in RPBE. These are too few for a pass.", "A lower arrangement may exist. A fragment that is no step's reactant has seldom had such a start.", "Of 161 random states and tops on covered faces, a search twice as long from another seed found one lower by over 0.1 eV for 29 (18%), by 1.12 eV at most, and only a higher one for 25. It found one for 1 of the 2 that had none.", "In 14 random cases with no spin in the narrower cells, VASP's r²SCAN+rVV10 gave the saddles' heights over their two ends within 0.008 eV of this program's on average (1.0% of their mean size), and 0.04 eV at worst."], "outcome": "The top is a saddle that was converged on DFT's forces, with a negative curvature along its mode. DFT relaxations from its two sides gave the structures before and after it. Those could stop at 0.05 eV/Å, so either may be a shelf and no true minimum.", "top_above_the_reactants_eV": {"covered": {"rev-vdW-DF2": 0.97, "r²SCAN+rVV10": 0.96, "optB88-vdW": 0.92, "RPBE": 0.97, "range": "0.05 eV, 5% of their mean size (0.05 eV without RPBE)"}, "clean": {"rev-vdW-DF2": 1.03, "r²SCAN+rVV10": 1.15, "optB88-vdW": 1.02, "RPBE": 1.25}}, "top_above_the_free_molecule_eV": {"covered": {"rev-vdW-DF2": 0.22, "r²SCAN+rVV10": 0.1, "optB88-vdW": 0.13, "RPBE": 0.99, "range": "0.89 eV, 247% of their mean size (0.12 eV without RPBE)", "signs": "agree"}, "clean": {"rev-vdW-DF2": 0.19, "r²SCAN+rVV10": 0.19, "optB88-vdW": 0.15, "RPBE": 0.98}}, "top_above_the_products_eV": {"covered": {"rev-vdW-DF2": 2.83, "r²SCAN+rVV10": 3.03, "optB88-vdW": 2.71, "RPBE": 2.41, "range": "0.62 eV, 23% of their mean size (0.32 eV without RPBE)"}, "clean": {"rev-vdW-DF2": 2.99, "r²SCAN+rVV10": 3.33, "optB88-vdW": 2.93, "RPBE": 2.82}}, "reaction_energy_eV": {"covered": {"rev-vdW-DF2": -1.87, "r²SCAN+rVV10": -2.08, "optB88-vdW": -1.79, "RPBE": -1.44, "range": "0.64 eV, 36% of their mean size (0.29 eV without RPBE)", "signs": "agree"}, "clean": {"rev-vdW-DF2": -1.97, "r²SCAN+rVV10": -2.18, "optB88-vdW": -1.91, "RPBE": -1.57}}, "rise_of_the_top_from_the_clean_face_eV": {"rev-vdW-DF2": 0.03, "r²SCAN+rVV10": -0.08, "optB88-vdW": -0.02, "RPBE": 0.01, "range": "0.11 eV, of values near zero (0.11 eV without RPBE)", "signs": "too near zero to tell"}, "rates": {"about": "By transition-state theory, at kT/h over the highest in free energy of the top and the two sides, with no tunnelling, diffusion or count of equivalent paths. Where two fragments meet, a constant is per site, and is to be multiplied by both coverages. The adsorbate's atoms vibrate harmonically on a rigid slab, with imaginary modes and those under 50 cm⁻¹ raised to that, which understates the entropy of what is loosely bound. They leave out the layer's own vibrations and the entropy of its arrangements.", "°C": [200, 300, 400], "forward": {"rev-vdW-DF2_zero_point_change_to_the_top_eV": -0.16, "rev-vdW-DF2_prefactor_over_the_top_at_300_°C_per_s": "1.9e+13", "log10_rate_constant_per_s": {"rev-vdW-DF2": [4.6, 6.2, 7.4], "r²SCAN+rVV10": [4.7, 6.3, 7.5], "optB88-vdW": [5.1, 6.6, 7.7], "RPBE": [4.6, 6.2, 7.4], "range": [0.5, 0.4, 0.3], "range_without_RPBE": [0.5, 0.4, 0.3]}}, "backward": {"rev-vdW-DF2_zero_point_change_to_the_top_eV": -0.01, "rev-vdW-DF2_prefactor_over_the_top_at_300_°C_per_s": "2.1e+14", "log10_rate_constant_per_s": {"rev-vdW-DF2": [-15.8, -10.5, -6.7], "r²SCAN+rVV10": [-18.0, -12.2, -8.2], "optB88-vdW": [-14.6, -9.4, -5.8], "RPBE": [-11.3, -6.8, -3.5], "range": [6.7, 5.4, 4.7], "range_without_RPBE": [3.4, 2.8, 2.4]}}, "from_the_gas": {"about": "Of an ideal gas that is trapped at every collision, and then either leaves or takes this step, on 15 sites a nm². It assumes a free way to where the path begins, which may be a ready hole in the layer, so the real chance may be orders of magnitude lower.", "collisions_per_site_and_s_at_10_Pa": [14000.0, 13000.0, 12000.0], "log10_chance_per_collision_if_the_way_in_is_free": {"rev-vdW-DF2": [-4.3, -3.9, -3.5], "r²SCAN+rVV10": [-3.1, -2.9, -2.7], "optB88-vdW": [-3.3, -3.1, -2.9], "RPBE": [-12.5, -10.6, -9.3], "range": [9.4, 7.7, 6.6], "range_without_RPBE": [1.2, 1.0, 0.8]}}}, "in_rev-vdW-DF2": {"apart": {"CH3OH*": "O to 1 Mo", "CH3*": "C to 3 Mo", "OH*": "O to 3 Mo"}, "along_the_path": {"before": {"eV_against_the_top_on_the_structures_mesh": -0.82, "parting_C1–O5_Å": 1.46, "bonded": "O to 2 Mo"}, "top": {"eV_against_the_top_on_the_structures_mesh": 0.0, "parting_C1–O5_Å": 2.11, "bonded": "O to 2 Mo"}, "after": {"eV_against_the_top_on_the_structures_mesh": -2.64, "parting_C1–O5_Å": 3.78, "bonded": "C to 3 Mo; O to 2 Mo"}}, "at_the_top": {"bonds_to_the_slab_Å": {"O5–Mo(s)": [2.2, 2.21]}, "own_bonds_Å": {"C1–H2": 1.09, "C1–H3": 1.09, "C1–H4": 1.09, "O5–H6": 0.98}, "bader_charge_e": -0.48, "bader_charges_e": {"C1": -0.01, "H2": 0.04, "H3": 0.03, "H4": 0.03, "O5": -1.08, "H6": 0.52}, "work_function_eV": {"the_layer_alone": 3.73, "with_it": 3.65}, "moment_of_the_cell_μB": 0.44, "wavenumbers_cm-1": "403i 66 79 92 159 247 322 520 541 596 720 805 1356 1359 3000 3161 3189 3413", "to_the_nearest_spectators_Å": ["H2–H(l) 2.61", "C1–H(l) 3.60", "H4–H(l) 4.45"], "structure_Å": "C1 0.00 0.00 3.27; H2 1.07 -0.15 3.34; H3 -0.48 0.65 3.99; H4 -0.61 -0.77 2.78; O5 0.00 1.34 1.64; H6 -0.05 2.23 2.07; Mo(s) 1.38 1.21 -0.07; Mo(s) -1.34 1.28 -0.10; H(l) 2.02 -2.44 2.49; H(l) -3.46 0.81 2.67; H(l) -3.15 -4.39 2.42"}}, "notes": ["Some of the clean face's values are from a cell of another width."], "doubts": ["The barrier to getting through the layer from the gas has no estimate here, and may be what limits this step.", "Some of these results are doubtful; see the notes after them."], "notes_on_the_results": {"doubts": ["The top had the program's warning on its electronic state: density in vacuum."]}, "run_times": ["a search for a fragment's layers with the learned potential PET-MAD (172 atoms): 2,164 s on 16 vCPUs (Intel Xeon).", "anneals by molecular dynamics, and relaxations with a learned potential, and not DFT (136 atoms): 90 s on one shared H100.", "relaxations with a learned potential, and not DFT (136 atoms): 2 s on one shared H100.", "rev-vdW-DF2 relaxation of a slab in our DFT code, 4 runs (136 atoms): 226 to 452 s each on 16 vCPUs (AMD EPYC).", "rev-vdW-DF2 single point on a slab in our DFT code, with a search for lower electronic states, 4 runs (136 to 142 atoms): 117 to 1,660 s each on 16 vCPUs (AMD EPYC, Intel Xeon).", "a search for a fragment's poses with the learned potential PET-MAD (106 atoms): 229 s on 16 vCPUs (AMD EPYC).", "a search for a step's saddles with the learned potential PET-MAD, 2 runs (106 to 142 atoms): 2,174 to 3,236 s each on 16 vCPUs (AMD EPYC).", "a search for a fragment's poses among spectators with the learned potential PET-MAD (142 atoms): 539 s on 16 vCPUs (AMD EPYC).", "rev-vdW-DF2 search for a saddle and its ends in our DFT code, with the learned potential PET-MAD choosing the steps, 2 runs (142 atoms): 3,015 to 3,554 s each on 16 vCPUs (AMD EPYC, Intel Xeon).", "r²SCAN+rVV10 single point on a slab in our DFT code, with a search for lower electronic states (136 atoms): 258 s on 16 vCPUs (AMD EPYC).", "optB88-vdW single point on a slab in our DFT code, with a search for lower electronic states (136 atoms): 295 s on 16 vCPUs (Intel Xeon).", "RPBE single point on a slab in our DFT code, with a search for lower electronic states (136 atoms): 91 s on 16 vCPUs (AMD EPYC).", "r²SCAN+rVV10 single point on a slab in our DFT code, with a search for lower electronic states, 2 runs (142 atoms): 270 to 400 s each on 32 vCPUs (AMD EPYC, Intel Xeon).", "optB88-vdW single point on a slab in our DFT code, with a search for lower electronic states, 2 runs (142 atoms): 241 to 310 s each on 32 vCPUs (AMD EPYC, Intel Xeon).", "RPBE single point on a slab in our DFT code, with a search for lower electronic states, 2 runs (142 atoms): 148 to 164 s each on 32 vCPUs (AMD EPYC).", "rev-vdW-DF2 force constants of an adsorbate by finite differences in our DFT code, 2 runs (142 atoms): 1,560 to 2,374 s each on 16 vCPUs (AMD EPYC, Intel Xeon).", "rev-vdW-DF2 single point on a slab in our DFT code, with a search for lower electronic states (142 atoms): 258 s on 32 vCPUs (AMD EPYC)."]}